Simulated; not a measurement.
{"formula": "Mg3MnO4", "space_group": "Pmmm", "property": "electric field gradients and quadrupole couplings", "method": {"name": "r²SCAN+U (U = 1.7 eV on Mn)", "program": "dft", "known_error": "In our tests on 74 crystals, none a known magnet or with a U, 83 quadrupole couplings lay typically 10% from the measured ones, but small ones can be far off, and in four salts with nearly degenerate d orbitals Fe's Mössbauer splittings were mostly 1.6 to 3 times too large."}, "notes": ["The gradients are for atoms at rest. Vzz is the tensor's principal value of largest size. A coupling is the size of eQVzz/h, for the isotope's tabulated quadrupole moment Q (Stone, IAEA, INDC(NDS)-0833, 2021). A site's number counts its element's sites in the structure's order.", "The gradients are those of the magnetic state, whose order, uneven filling of the orbitals or slight distortion can give a site a gradient or an asymmetry that the structure's symmetry forbids. Where it makes a site's atoms differ, the largest is given. An NQR line leaves out the hyperfine field of that order, which would split it.", "The remaining notes are on the crystal's structure and ground state.", "In our tests on oxides of divalent Mn or Ni, the gap in r²SCAN with a U was mostly too narrow, by up to 1.8 eV.", "r²SCAN+U can choose the wrong magnetic order, or give one to a crystal that really has none."], "caution": "Some of these results are doubtful; see the notes after them.", "structure": {"cell": {"a": 3.011, "b": 4.275, "c": 6.062}, "sites": [["Mg", "1a", 0, 0, 0], ["Mg", "2t", 0.5, 0.5, 0.2457], ["Mn", "1c", 0, 0, 0.5], ["O", "1e", 0, 0.5, 0], ["O", "1g", 0, 0.5, 0.5], ["O", "2s", 0.5, 0, 0.2368]], "relaxed_in": "r²SCAN+U (U = 1.7 eV on Mn)", "starting_structure": "a calculated one from the Open Quantum Materials Database"}, "values": {"sites": {"Mg1": {"Vzz_1e21_V_per_m2": 0.61, "asymmetry": 0.69, "isotope": "25Mg", "quadrupole_coupling_size_MHz": 2.93, "highest_NQR_line_MHz": 0.817}, "Mg2": {"Vzz_1e21_V_per_m2": -0.03, "asymmetry": 0.0, "isotope": "25Mg", "quadrupole_coupling_size_MHz": 0.142, "highest_NQR_line_MHz": 0.043}, "Mn": {"Vzz_1e21_V_per_m2": -1.69, "asymmetry": 0.86, "Vzz_axis": "along b (towards a neighbouring O)", "isotope": "55Mn", "quadrupole_coupling_size_MHz": 13.5, "highest_NQR_line_MHz": 3.64}, "O1": {"Vzz_1e21_V_per_m2": 0.44, "asymmetry": 0.82, "isotope": "17O", "quadrupole_coupling_size_MHz": 0.275, "highest_NQR_line_MHz": 0.075}, "O2": {"Vzz_1e21_V_per_m2": 0.93, "asymmetry": 0.05, "isotope": "17O", "quadrupole_coupling_size_MHz": 0.576, "highest_NQR_line_MHz": 0.173}, "O3": {"Vzz_1e21_V_per_m2": 0.135, "asymmetry": 0.85, "isotope": "17O", "quadrupole_coupling_size_MHz": 0.084, "highest_NQR_line_MHz": 0.023}}}, "ground_state": {"method": "r²SCAN+U", "program": "dft", "energy_above_hull_meV_per_atom": 21, "magnetic_order": "antiferromagnetic"}, "notes_on_the_results": {"notes": ["By Löwdin's projections, Mn's d orbitals hold 5.31 electrons, and dxy + dx²−y² − (dxz + dyz)/2 − dz² is −0.01, with z along the axis of Vzz. These counts move charge from anions to cations, so they compare only between sites with like neighbours, and to about 0.03 electron. A positive imbalance makes Vzz more positive, but uneven p orbitals, which aren't counted, often outweigh it.", "Where the asymmetry is near 1, Vzz's sign and axis say little."]}, "run_times": {"this_property": ["r²SCAN+U single point with electric field gradients (16 atoms, 245 k-points, spin-polarised): 9 s on 16 vCPUs (Intel Xeon).", "r²SCAN+U single point (16 atoms, 245 k-points, spin-polarised): 5 s on 16 vCPUs (AMD EPYC).", "Together these used 3.7 vCPU-minutes."]}}